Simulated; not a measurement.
{"material": "amorphous Nb₆₂Ti₂₀Al₁₁Si₇ oxide", "nominal_atomic_percent": {"Al": 3.38, "Nb": 19.05, "O": 69.28, "Si": 2.15, "Ti": 6.14}, "how_its_cells_were_made": "The learned potential PET-MAD-S 1.6 cooled 6 melts of about 98 atoms (starting temperature 3200 to 4000 K) at 71 to 88 K/ps, with its pressure corrected to DFT's, to 45% of their starting temperature, and then to 300 K in a few ps. VASP, in r²SCAN+rVV10 without spin, then relaxed each glass's atoms and volume at 0 K. Springs kept the hot anions from pairing. So fast a quench leaves more disorder than a real glass has, and the composition may really crystallise or unmix.", "cell": "Number 3 of 6. One cell's values scatter about the glass's.", "atoms_in_the_cell": {"Al": 3, "Nb": 19, "O": 68, "Si": 2, "Ti": 6}, "structure": {"method": "A learned potential's quench, last relaxed in r²SCAN+rVV10 by our DFT code.", "cubic_cell_side_angstrom": 10.944, "positions_angstrom": {"Al": [[7.85, 6.41, 7.54], [5.09, 5.76, 8.78], [1.52, 4.38, 8.54]], "Nb": [[9.39, 3.79, 8.66], [3.55, 6.49, 6.54], [7.28, 8.21, 9.95], [8.12, 9.64, 7.07], [3.85, 2.85, 2.91], [9.92, 3.52, 4.64], [0.35, 6.3, 6.3], [2.24, 1.74, 6.24], [5.7, 8.44, 5.37], [1.84, 9.66, 1.24], [3.14, 6.55, 3.3], [1.28, 6.48, 0.19], [6.02, 0.39, 9.7], [0.28, 8.98, 3.79], [8.15, 0.28, 4.31], [5.25, 10.38, 2.3], [7.21, 3.75, 3.11], [1.19, 9.87, 7.18], [1.75, 1.65, 9.77]], "O": [[8.75, 9.02, 10.89], [1.58, 0.23, 0.09], [6.31, 8.85, 1.5], [4.36, 0.96, 2.88], [0.68, 7.92, 7.15], [3.49, 2.23, 10.11], [8.42, 8.02, 8.33], [6.82, 7.69, 3.92], [1.23, 9.53, 5.29], [5.71, 0.25, 0.54], [3.98, 7.14, 8.49], [9.52, 4.0, 2.54], [2.47, 9.36, 8.43], [10.81, 8.74, 1.78], [7.53, 6.9, 0.39], [8.32, 2.18, 4.25], [9.36, 6.28, 6.43], [4.6, 0.0, 8.61], [10.82, 4.95, 8.05], [3.41, 4.7, 3.36], [8.72, 8.59, 5.74], [6.64, 5.24, 2.3], [2.02, 8.43, 2.97], [10.37, 6.49, 0.12], [9.88, 2.92, 6.48], [4.54, 6.76, 4.85], [2.05, 5.38, 9.89], [6.63, 6.56, 8.9], [10.16, 10.1, 7.57], [0.96, 0.63, 8.41], [2.95, 0.13, 6.58], [9.14, 4.07, 10.47], [3.02, 2.44, 4.76], [4.69, 3.15, 1.21], [10.56, 7.4, 4.52], [4.91, 9.41, 3.93], [1.12, 10.91, 2.7], [0.23, 4.8, 4.98], [2.0, 5.47, 7.18], [0.7, 3.13, 9.81], [2.24, 2.88, 7.81], [6.05, 2.31, 9.81], [10.56, 1.74, 1.33], [0.13, 2.22, 3.85], [1.82, 8.25, 10.87], [7.98, 4.63, 7.92], [7.53, 10.47, 8.96], [3.63, 9.74, 1.34], [8.66, 7.17, 2.7], [5.54, 8.95, 9.83], [9.36, 1.89, 8.79], [9.7, 10.27, 3.87], [1.81, 6.02, 1.87], [7.04, 0.08, 2.9], [3.96, 8.49, 6.42], [4.77, 4.61, 9.98], [6.87, 10.19, 5.38], [4.58, 6.99, 2.27], [2.11, 2.37, 2.13], [0.54, 0.92, 6.03], [8.33, 4.84, 4.5], [6.96, 6.81, 6.05], [8.54, 0.56, 6.39], [7.59, 2.63, 1.57], [6.17, 8.97, 7.26], [2.11, 6.66, 5.1], [4.71, 5.18, 7.12], [5.64, 3.11, 3.82]], "Si": [[4.81, 3.13, 10.54], [0.75, 1.55, 2.48]], "Ti": [[4.34, 9.05, 8.26], [9.28, 3.05, 1.08], [6.55, 7.19, 2.11], [8.42, 6.85, 4.71], [10.06, 1.1, 7.3], [9.37, 7.73, 1.09]]}}, "density": {"method": "The volume that VASP's r²SCAN+rVV10 gave after the learned potential's quench.", "known_error": "It was 4% from the measured density (root mean square) in 45 oxide glasses and dense films.", "g_per_cm3": 4.15}, "thermal_conductivity": {"method": "Calculated by the harmonic theory of Allen and Feldman, in r²SCAN+rVV10 without spin, by our plane-wave PAW DFT code. That relaxed the cell's atoms again at its volume, to 0.003 eV/Å, and found its force constants by perturbation theory, at 500 eV and Γ. They were interpolated to 4×4×4 wavevectors, with the long-ranged forces of the Born charges. A mode's diffusivity sums its couplings to the others by the heat flux, and we gave that sum's delta function a Gaussian's standard deviation of 1.2 meV, which is four spacings of the lower half of the modes. The modes have Bose–Einstein statistics, and the structure is frozen at every temperature. Anharmonicity, the long free paths of sound waves, any electrons' heat and a film's interfaces are left out.", "known_error": "It usually reads low, and it failed its check on films. For about 55 bulk oxide glasses at room temperature, it gave a median 0.8 of the measured value, and 0.65 to 1.1 for eight in ten. About a quarter of those were measured as diffusivities, which we multiplied by our own heat capacities. For 19 oxide and nitride films the median was 0.8 too, but that range was 0.5 to 1.6, and it predicted the changes between one laboratory's films no better than assuming none. In–Zn and In–Ga–Zn oxides read 0.45 to 0.75, and no oxide of Hf or Zr could be checked. Other temperatures are nearly unchecked, and the cold values can be much lower still, as Si₃N₄'s was at 100 K.", "at_300_k_w_per_m_k": 0.9, "along_x_y_and_z_at_300_k_w_per_m_k": [0.865, 0.951, 0.884], "by_temperature_w_per_m_k": {"100 K": 0.443, "150 K": 0.618, "200 K": 0.743, "250 K": 0.833, "300 K": 0.9, "400 K": 0.987, "500 K": 1.04, "600 K": 1.07}}, "dielectric_response": {"method": "Perturbation theory in r²SCAN+rVV10 by our DFT code, on a shifted 2×2×2 mesh, with the ions' part from the harmonic modes at Γ. One soft mode can dominate that part in a cell.", "known_error": "These weren't themselves checked against measurements. In 356 oxide cells both constants were a median 2% above those of a method in VASP, whose static constant erred by about 25% against measured oxides. That one was 1.6 to 1.8 times too high for five of nine films with much La or Zr, and only 0.4 to 0.6 of the four highest measured constants, those of Nb₂O₅, SrTa₂O₆, LaLuO₃ and a bismuth borate.", "electronic_dielectric_constant": 4.55, "static_dielectric_constant": 49.1, "mean_born_charges_e": {"Al": 3.31, "Nb": 6.19, "O": -2.45, "Si": 4.24, "Ti": 5.09}}, "run_times": ["r²SCAN+rVV10 relaxation, perturbation theory with a field and Allen–Feldman sums in our DFT code (98 atoms): 491 s on 16 vCPUs (AMD EPYC)."]}